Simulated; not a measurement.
{"formula": "Yb4Zr3O12", "space_group": "P1", "property": "orbital make-up of the electronic states", "method": {"name": "r²SCAN, with Löwdin's projections of the states", "program": "our DFT code", "known_error": "In our tests on 61 crystals, our DFT code and VASP agreed within 0.05 eV on a centre and 1 point on a share nine times in ten, but another choice of orbitals often changes a share by 10 to 60% of itself, and typically moves a centre by 0.1 eV, or by 0.3 for an early metal's d and 0.7 for a metal's p."}, "notes": ["Our DFT code projects the states on free atoms' orbitals, made orthogonal by Löwdin's method, and our own script averages over energy, so counts and shares are approximate.", "A shell's centre is the mean energy of the middle 80% of its filled states, over all its element's atoms, and its marks are the means around their 10% and 90% points. Its count includes its share of the bonds, so a formally empty shell has one too.", "What a shell has below the lowest energy that is counted, as in the 2s bands of N, O and F, is left out, so its count can be short.", "Energies are from the valence-band top, and states are counted down to −12 eV. A shell may have gaps between its marks, so its centre is a mean and needn't be a level. Weight in a distant band can pull a mark far out, and the centre too.", "The shares of the highest filled and the lowest empty state are means over any states that are degenerate with them. Those within 0.3 eV can differ, since a flatter band nearby can outweigh that state.", "The rest of the states lies in shells that aren't named, such as most elements' outer s, or in no orbital, as between the atoms. Most metals' empty p shells aren't projected on, so their neighbours' counts and shares take in part of that weight.", "The d shell of Yb is wide enough to take in part of the neighbours' states, so its weight in the filled states can be too high.", "These states are calculated without spin–orbit coupling, which would split Yb 4f.", "The remaining notes are on the crystal's structure and ground state.", "r²SCAN binds trivalent Yb too weakly, by about 0.6 eV for each Yb atom beyond its usual error, and divalent YbCl₂ by 0.4, in our tests against measurement. It also puts Yb's filled 4f levels too high, which narrows the gap of a compound of divalent Yb or closes it.", "Beside the open 4f shell of trivalent Ce, Eu or Yb, the gap in r²SCAN usually opens at the 4f levels, and was 4 to 8 times too narrow in our tests on five oxides.", "With spin–orbit coupling a gap in r²SCAN is usually too narrow, so it needn't be nearer the real one than the gap without.", "r²SCAN can choose the wrong magnetic order, or give one to a crystal that really has none."], "caution": "The crystal's structure or ground state is in some doubt; see the notes after the results.", "structure": {"cell": {"a": 6.32, "b": 6.324, "c": 6.322, "alpha": 98.94, "beta": 99.6, "gamma": 99.3}, "sites": [["Yb", "1a", 0, 0, 0], ["Yb", "1a", 0.0912, 0.5521, 0.253], ["Yb", "1a", 0.5333, 0.2975, 0.1729], ["Yb", "1a", 0.7006, 0.8287, 0.4689], ["Zr", "1a", 0.2527, 0.0811, 0.5531], ["Zr", "1a", 0.3922, 0.6933, 0.8616], ["Zr", "1a", 0.781, 0.3898, 0.7235], ["O", "1a", 0.0739, 0.6012, 0.9019], ["O", "1a", 0.2162, 0.2566, 0.2941], ["O", "1a", 0.3198, 0.7654, 0.5444], ["O", "1a", 0.3366, 0.0099, 0.9305], ["O", "1a", 0.4491, 0.3733, 0.7674], ["O", "1a", 0.4681, 0.6344, 0.1755], ["O", "1a", 0.5721, 0.1267, 0.4635], ["O", "1a", 0.7138, 0.7537, 0.8052], ["O", "1a", 0.8158, 0.5067, 0.4418], ["O", "1a", 0.8189, 0.2784, 0.0282], ["O", "1a", 0.9755, 0.1299, 0.6797], ["O", "1a", 0.9852, 0.8737, 0.2987]], "relaxed_in": "r²SCAN", "starting_structure": "a guess, made by putting other elements into another crystal's structure, and relaxing or resizing it with learned potentials"}, "values": {"filled_shells": {"Yb 5d": {"electrons_per_atom": 1.1, "centre_eV": -3.25, "lower_mark_eV": -4.5, "upper_mark_eV": -1.6}, "Yb 4f": {"electrons_per_atom": 13.1, "centre_eV": -1.29, "lower_mark_eV": -2.5, "upper_mark_eV": -0.3}, "Zr 4d": {"electrons_per_atom": 1.7, "centre_eV": -3.65, "lower_mark_eV": -4.6, "upper_mark_eV": -1.8}, "O 2p": {"electrons_per_atom": 4.9, "centre_eV": -2.61, "lower_mark_eV": -4.3, "upper_mark_eV": -1.0}}, "shares_within_0.3_eV_of_the_valence_band_top_percent": {"Yb 4f": 81, "O 2p": 17, "Zr 4d": 1, "Yb 5d": 1, "the rest": 1}, "shares_within_0.3_eV_of_the_conduction_band_bottom_percent": {"Yb 4f": 89, "O 2p": 9, "Yb 5d": 1, "the rest": 1}, "shares_of_the_highest_filled_state_percent": {"Yb 4f": 69, "O 2p": 29, "Zr 4d": 1, "Yb 5d": 1, "the rest": 1}, "shares_of_the_lowest_empty_state_percent": {"Yb 4f": 90, "O 2p": 7, "Yb 5d": 1, "the rest": 1}}, "ground_state": {"method": "r²SCAN", "program": "our DFT code", "energy_above_hull_meV_per_atom": 0, "magnetic_order": "antiferromagnetic", "kind_of_order_is_decided_in_this_method": false}, "notes_on_the_results": {"notes": ["The remaining notes are on the crystal's structure and ground state.", "The magnetic order is undecided, since the lowest states are too close to rank with confidence.", "The ground state's band edges weren't searched for again with spin–orbit coupling, so its gap with that may be too wide."]}, "run_times": {"this_property": ["Our DFT code, r²SCAN single point with density of states (38 atoms, 60 k-points, 378-point k-mesh for the density of states, spin-polarised): 16 min on 16 vCPUs (Intel Xeon)."]}}